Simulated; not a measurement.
{"formula": "CaInSe2", "space_group": "P4/mmm", "property": "electric field gradients and quadrupole couplings", "method": {"name": "r²SCAN+rVV10", "program": "dft", "known_error": "In our tests on 74 crystals, 83 quadrupole couplings of various elements lay typically 10% from the measured ones, and within 25% four times in five, though small ones can be far off."}, "notes": ["The gradients are for atoms at rest. Vzz is the tensor's principal value of largest size. A coupling is the size of eQVzz/h, for the isotope's tabulated quadrupole moment Q (Stone, IAEA, INDC(NDS)-0833, 2021). A site's number counts its element's sites in the structure's order.", "Spin–orbit coupling is left out, which can move the gradients at and beside In. In our tests it moved some heavy elements' by next to nothing, and Bi's in Bi₂Se₃ by over half."], "caution": "Some of these results are doubtful; see the notes after them.", "structure": {"cell": {"a": 4.137, "c": 5.942}, "sites": [["Ca", "1a", 0, 0, 0], ["In", "1d", 0.5, 0.5, 0.5], ["Se", "1b", 0, 0, 0.5], ["Se", "1c", 0.5, 0.5, 0]], "relaxed_in": "r²SCAN+rVV10", "starting_structure": "a calculated one from the Alexandria database"}, "values": {"sites": {"Ca": {"Vzz_1e21_V_per_m2": 0.74, "asymmetry": 0.0, "isotope": "43Ca", "quadrupole_coupling_size_MHz": 0.729, "highest_NQR_line_MHz": 0.156}, "In": {"Vzz_1e21_V_per_m2": 1.15, "asymmetry": 0.0, "Vzz_axis": "along c (towards a neighbouring Se)", "isotope": "115In", "quadrupole_coupling_size_MHz": 21.4, "highest_NQR_line_MHz": 3.56}, "Se1": {"Vzz_1e21_V_per_m2": -19.9, "asymmetry": 0.0}, "Se2": {"Vzz_1e21_V_per_m2": 16.9, "asymmetry": 0.0}}}, "ground_state": {"method": "r²SCAN+rVV10", "program": "dft", "energy_above_hull_meV_per_atom": 67, "magnetic_order": "none"}, "notes_on_the_results": {"notes": ["By Löwdin's projections, In's p orbital along the axis of Vzz holds 0.49 electrons, and the two across it 0.47 each on average. These counts move charge from anions to cations, so they compare only between sites with like neighbours, and to about 0.03 electron. In our tests an imbalance of under 0.2 electron followed the gradient poorly.", "At Ca, Se1 and Se2, a coarser mesh of k-points may change the gradient by up to a quarter, or by 0.04 × 10²¹ V/m² where it is small."]}, "run_times": {"this_property": ["r²SCAN+rVV10 single point with electric field gradients, 2 runs (4 atoms): 8 s (3,872 k-points) and 17 s (9,386 k-points) on 16 vCPUs (AMD EPYC).", "r²SCAN+rVV10 single point (4 atoms, 2,048 k-points): 25 s on 4 vCPUs (AMD EPYC).", "Together these used 8.3 vCPU-minutes."]}}